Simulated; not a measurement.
{"formula": "ZnTa2O6", "space_group": "Imm2", "property": "spontaneous polarisation and its reversal", "method": {"name": "r²SCAN, by the Berry phase along a path from a relaxed non-polar structure, at 0 K", "program": "The DFT code, with our own scripts for that structure, the path, the branch and the barrier", "known_error": "No measurement tests this route's polarisation, but those of 22 ferroelectric phases were typically 28% from the measured ones in our tests."}, "notes": ["The polarisation by this route is the change from the reference, a non-polar structure halfway to the reversed crystal, on the one branch that the Berry phase follows over 7 points of a path from there to the crystal, which are interpolated and not relaxed. It is the charge that this route carries, and one that moves other atoms, or turns whole molecules, can give another size or the opposite sign.", "The reference was relaxed with its symmetry held, and is given with its own axes, origin and order of sites.", "Of two far references that were found, DFT was given only the one that a learned potential, PET-OMat, chose after relaxing each itself. No value here is the potential's.", "References were sought only in the crystal's primitive cell. An antipolar order that needs a larger cell wasn't tried, and could lie far lower, even below the crystal.", "The values leave out spin–orbit coupling.", "The remaining notes are on the crystal's structure and ground state.", "In a wide-gap oxide of Ti, V, Nb, Ta, Mo or W, the gap in r²SCAN is typically 0 to 15% below the measured edge of absorption, by our tests."], "caution": "Some of these results are doubtful; see the notes after them.", "values": {"spontaneous_polarisation_μC_per_cm2": null, "switching_barrier_upper_bound_meV_per_atom": 399, "polar_well_depth_upper_bound_meV_per_atom": 45.5, "ideal_switching_field_upper_bound_MV_per_cm": null, "polarisation_by_this_route_μC_per_cm2": 22.5, "its_components_along_the_axes_μC_per_cm2": {"c": 22.5}, "quanta_between_branches_μC_per_cm2": {"c": 76.1}, "shifts_along_the_polarisation_Å": {"Zn": 0.26, "Ta": 0.1, "O1": -0.37, "O2": 0.2, "O3": 0.04}, "reference_band_gap_eV": 3.44, "reference_energy_above_the_crystal_meV_per_atom": 45.5, "reference_structure": {"space_group": "P-1", "cell": {"a": 5.193, "b": 5.227, "c": 5.627, "alpha": 105, "beta": 112.32, "gamma": 107.96}, "sites": [["Zn", "1a", 0, 0, 0], ["Ta", "2i", 0.3686, 0.2049, 0.6356], ["O", "1e", 0.5, 0.5, 0], ["O", "1h", 0.5, 0.5, 0.5], ["O", "2i", 0.0737, 0.901, 0.6772], ["O", "2i", 0.2917, 0.8882, 0.251]]}}, "structure": {"cell": {"a": 5.625, "b": 7.483, "c": 5.152}, "sites": [["Zn", "2a", 0, 0, 0], ["Ta", "4d", 0, 0.2562, 0.4681], ["O", "2a", 0, 0, 0.6196], ["O", "2b", 0, 0.5, 0.352], ["O", "8e", 0.2277, 0.1842, 0.1815]], "relaxed_in": "r²SCAN", "starting_structure": "a calculated one from the Materials Project"}, "ground_state": {"method": "r²SCAN", "program": "dft", "energy_above_hull_meV_per_atom": 47, "magnetic_order": "none"}, "notes_on_the_results": {"notes": ["The polarisation is given as this route's and not as the crystal's, since a path with a barrier of over 300 meV per atom doesn't show that a field could reverse the crystal.", "The shifts of the crystal's sites run from the reference to the crystal, and are measured from the mean of the O atoms. The largest shift in any direction is 1.30 Å, of Ta.", "The path has a hump, 43% of the way from the crystal to the reference. It may be far smaller or absent on a better path, and another route could be easier. Without the hump, the barrier would be the reference's own height.", "No switching field is given, since the polarisation, as interpolated over 4 even steps, grows only slowly along part of the path, or falls there.", "The path has a gap at every point that was calculated.", "Another reference, in space group Fm-3m, lies 317 meV per atom above the crystal. It gives no polarisation, since it has no gap, or one under 0.15 eV, in r²SCAN (whose gaps are usually too narrow).", "The search went on to far references, which take a large shear, or a shift of over 1.2 Å for some atom or 0.56 Å as a root mean square. Their paths' values are printed only for comparison, since a real crystal may well not switch by so long a route.", "A far one, in space group I4/mmm, lies 153 meV per atom above the crystal. Its unrelaxed path's barrier is 168 meV per atom, and it carries 15.5 μC/cm².", "The remaining notes are on the crystal's structure and ground state.", "The crystal's relaxation began in space group Pmn2_1 with 18 atoms in the primitive cell, and ended within 0.03 Å of the higher symmetry of space group Imm2.", "The crystal lies 47 meV per atom above another structure of this formula, a measured one (COD 2002311) in space group Pbcn."]}, "run_times": {"this_property": ["r²SCAN relaxation, 5 runs (9 atoms): from 11 s (9×9×9 k-mesh, 2 steps) to 24 s (7×7×7 k-mesh, 5 steps) on 4 vCPUs (Intel Xeon), summing to 82 s.", "r²SCAN relaxation, 3 runs (9 atoms): from 6 s (80 k-points, 2 steps) to 14 s (108 k-points, 11 steps) on 16 vCPUs, summing to 29 s.", "r²SCAN single point (9 atoms, 294 k-points): 45 s on 4 vCPUs (Intel Xeon).", "r²SCAN single point with band energies (9 atoms, 80 k-points, bands at 260 k-points): 8 s on 16 vCPUs (AMD EPYC).", "r²SCAN single point with band energies, 4 runs (9 atoms): from 10 s (4×4×4 k-mesh, bands at 17 k-points) to 33 s (4×4×4 k-mesh, bands at 148 k-points) on 4 vCPUs (Intel Xeon), summing to 74 s.", "r²SCAN single point with Berry-phase polarisation, 17 runs (9 atoms): from 9 s (5×5×5 k-mesh) to 41 s (7×7×7 k-mesh) on 4 vCPUs (Intel Xeon), summing to 8.5 min.", "The learned potential PET-OMat, screening of polarisation-switching paths (9 atoms, 2 paths): 10 s on 4 vCPUs (Intel Xeon).", "Together these used 58 vCPU-minutes."]}}